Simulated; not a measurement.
{"formula": "Cs5I4Cl", "space_group": "Immm", "property": "electric field gradients and quadrupole couplings", "method": {"name": "r²SCAN+rVV10", "program": "dft", "known_error": "In our tests on 74 crystals, 83 quadrupole couplings of various elements lay typically 10% from the measured ones, and within 25% four times in five, though small ones can be far off."}, "notes": ["The gradients are for atoms at rest. Vzz is the tensor's principal value of largest size. A coupling is the size of eQVzz/h, for the isotope's tabulated quadrupole moment Q (Stone, IAEA, INDC(NDS)-0833, 2021). A site's number counts its element's sites in the structure's order.", "Spin–orbit coupling is left out, which can move the gradients at and beside I. In our tests it moved some heavy elements' by next to nothing, and Bi's in Bi₂Se₃ by over half.", "The remaining notes are on the crystal's structure and ground state.", "The gap of a halide in r²SCAN+rVV10 is typically 25 to 35% too narrow, by our tests.", "With spin–orbit coupling a gap in r²SCAN+rVV10 is usually too narrow, so it needn't be nearer the real one than the gap without."], "caution": "Some of these results are doubtful; see the notes after them.", "structure": {"cell": {"a": 5.295, "b": 7.551, "c": 26.643}, "sites": [["Cs", "2a", 0, 0, 0], ["Cs", "4i", 0, 0, 0.2043], ["Cs", "4i", 0, 0, 0.4133], ["I", "4j", 0.5, 0, 0.101], ["I", "4j", 0.5, 0, 0.3081], ["Cl", "2d", 0.5, 0, 0.5]], "relaxed_in": "r²SCAN+rVV10", "starting_structure": "a calculated one from the Alexandria database"}, "values": {"sites": {"Cs1": {"Vzz_1e21_V_per_m2": 3.76, "asymmetry": 0.42, "isotope": "133Cs", "quadrupole_coupling_size_MHz": 0.312, "highest_NQR_line_MHz": 0.066}, "Cs2": {"Vzz_1e21_V_per_m2": 1.14, "asymmetry": 0.08, "isotope": "133Cs", "quadrupole_coupling_size_MHz": 0.094, "highest_NQR_line_MHz": 0.02}, "Cs3": {"Vzz_1e21_V_per_m2": -1.72, "asymmetry": 0.61, "isotope": "133Cs", "quadrupole_coupling_size_MHz": 0.142, "highest_NQR_line_MHz": 0.029}, "I1": {"Vzz_1e21_V_per_m2": 1.24, "asymmetry": 0.13, "isotope": "127I", "quadrupole_coupling_size_MHz": 20.6, "highest_NQR_line_MHz": 6.15}, "I2": {"Vzz_1e21_V_per_m2": 0.81, "asymmetry": 0.35, "isotope": "127I", "quadrupole_coupling_size_MHz": 13.4, "highest_NQR_line_MHz": 3.94}, "Cl": {"Vzz_1e21_V_per_m2": -0.92, "asymmetry": 0.95, "Vzz_axis": "along c", "isotope": "35Cl", "quadrupole_coupling_size_MHz": 1.81, "highest_NQR_line_MHz": 1.03}}}, "ground_state": {"method": "r²SCAN+rVV10", "program": "dft", "energy_above_hull_meV_per_atom": 53, "magnetic_order": "none"}, "notes_on_the_results": {"notes": ["By Löwdin's projections, Cl's p orbital along the axis of Vzz holds 1.85 electrons, and the two across it 1.84 each on average. These counts move charge from anions to cations, so they compare only between sites with like neighbours, and to about 0.03 electron. In our tests an imbalance of under 0.2 electron followed the gradient poorly.", "Where the asymmetry is near 1, Vzz's sign and axis say little."]}, "run_times": {"this_property": ["r²SCAN+rVV10 single point with electric field gradients (10 atoms, 80 k-points): 36 s on 4 vCPUs (Intel Xeon).", "r²SCAN+rVV10 single point (10 atoms, 80 k-points): 50 s on 4 vCPUs (Intel Xeon).", "Together these used 5.7 vCPU-minutes."]}}